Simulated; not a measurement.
{"formula": "WSe6ICl6", "space_group": "P-1", "property": "electric field gradients and quadrupole couplings", "method": {"name": "r²SCAN+U+rVV10 (U = 3 eV on W)", "program": "dft", "known_error": "In our tests on 74 crystals, none a known magnet or with a U, 83 quadrupole couplings lay typically 10% from the measured ones, but small ones can be far off, and in four salts with nearly degenerate d orbitals Fe's Mössbauer splittings were mostly 1.6 to 3 times too large."}, "notes": ["The gradients are for atoms at rest. Vzz is the tensor's principal value of largest size. A coupling is the size of eQVzz/h, for the isotope's tabulated quadrupole moment Q (Stone, IAEA, INDC(NDS)-0833, 2021). A site's number counts its element's sites in the structure's order.", "Spin–orbit coupling is left out, which can move the gradients at and beside W and I. In our tests it moved some heavy elements' by next to nothing, and Bi's in Bi₂Se₃ by over half.", "We haven't compared a gradient at W with measurement, so the known error doesn't cover it.", "The gradients are those of the magnetic state, whose order, uneven filling of the orbitals or slight distortion can give a site a gradient or an asymmetry that the structure's symmetry forbids. Where it makes a site's atoms differ, the largest is given. An NQR line leaves out the hyperfine field of that order, which would split it.", "The remaining notes are on the crystal's structure and ground state.", "The magnetic orders were compared without spin–orbit coupling, which is strong on W, and can change which is lowest.", "r²SCAN+U+rVV10 can choose the wrong magnetic order, or give one to a crystal that really has none.", "A U can give moments to a compound with one d electron that really has none, as it does the metal SrVO₃, and VO₂, whose ions really pair."], "caution": "The crystal's structure or ground state is in some doubt; see the notes after the results.", "structure": {"cell": {"a": 6.666, "b": 7.407, "c": 8.014, "alpha": 92.51, "beta": 98.06, "gamma": 95.83}, "sites": [["W", "1a", 0, 0, 0], ["Se", "2i", 0.3533, 0.7215, 0.6235], ["Se", "2i", 0.4366, 0.4822, 0.2274], ["Se", "2i", 0.4762, 0.2449, 0.62], ["I", "1g", 0, 0.5, 0.5], ["Cl", "2i", 0.0841, 0.0131, 0.2939], ["Cl", "2i", 0.1244, 0.7181, 0.983], ["Cl", "2i", 0.3237, 0.1439, 0.9735]], "relaxed_in": "r²SCAN+U+rVV10 (U = 3 eV on W)", "starting_structure": "a calculated one from the Materials Project"}, "values": {"sites": {"W": {"Vzz_1e21_V_per_m2": 28.9, "asymmetry": 0.18}, "Se1": {"Vzz_1e21_V_per_m2": -31.8, "asymmetry": 0.17}, "Se2": {"Vzz_1e21_V_per_m2": -67.4, "asymmetry": 0.25}, "Se3": {"Vzz_1e21_V_per_m2": -62.9, "asymmetry": 0.37}, "I": {"Vzz_1e21_V_per_m2": 141, "asymmetry": 0.01, "isotope": "127I", "quadrupole_coupling_size_MHz": 2344, "highest_NQR_line_MHz": 703}, "Cl1": {"Vzz_1e21_V_per_m2": 12.0, "asymmetry": 0.45, "Vzz_axis": "towards a neighbouring W", "isotope": "35Cl", "quadrupole_coupling_size_MHz": 23.6, "highest_NQR_line_MHz": 12.2}, "Cl2": {"Vzz_1e21_V_per_m2": 11.6, "asymmetry": 0.22, "Vzz_axis": "towards a neighbouring W", "isotope": "35Cl", "quadrupole_coupling_size_MHz": 22.9, "highest_NQR_line_MHz": 11.5}, "Cl3": {"Vzz_1e21_V_per_m2": 11.9, "asymmetry": 0.23, "Vzz_axis": "towards a neighbouring W", "isotope": "35Cl", "quadrupole_coupling_size_MHz": 23.5, "highest_NQR_line_MHz": 11.8}}}, "ground_state": {"method": "r²SCAN+U+rVV10", "program": "dft", "energy_above_hull_meV_per_atom": 0, "magnetic_order": "ferromagnetic", "kind_of_order_is_decided_in_this_method": false}, "notes_on_the_results": {"notes": ["By Löwdin's projections, Cl1's p orbital along the axis of Vzz holds 1.66 electrons, and the two across it 1.86 each on average; Cl2's p orbital along the axis of Vzz holds 1.66 electrons, and the two across it 1.85 each on average; Cl3's p orbital along the axis of Vzz holds 1.66 electrons, and the two across it 1.86 each on average. These counts move charge from anions to cations, so they compare only between sites with like neighbours, and to about 0.03 electron. In our tests an imbalance of under 0.2 electron followed the gradient poorly.", "The remaining notes are on the crystal's structure and ground state.", "The magnetic order is undecided, since the lowest states are too close to rank with confidence.", "The gap depends on the order: in r²SCAN+U+rVV10 and on the same k-points, another state, with opposed spins and no net moment, has a gap that is 0.17 eV wider.", "The electrons with a U may settle in several states, and this is the lowest that a search found in this cell.", "The gap in r²SCAN+U+rVV10 may be too narrow, but a U on Mo or W can also open a gap in a crystal that is really a metal."]}, "run_times": {"this_property": ["r²SCAN+U+rVV10 single point with electric field gradients (14 atoms, 120 k-points, spin-polarised): 48 s on 16 vCPUs (AMD EPYC).", "r²SCAN+U+rVV10 single point (14 atoms, 120 k-points, spin-polarised): 69 s on 16 vCPUs (AMD EPYC).", "Together these used 31 vCPU-minutes."]}}